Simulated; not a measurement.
{"formula": "Nb4CoGe", "space_group": "P4/mcc", "property": "optical response and colour of a metal", "method": {"name": "r²SCAN", "program": "dft", "known_error": "In our tests on 21 metals, its reflectance near 633 nm missed the measured one by 4 percentage points in the median, but by 19 to 28 in copper, TiN and AuAl₂, and in an earlier test by 38 in VN."}, "notes": ["The spectrum is that of independent particles, without local fields or spin–orbit coupling. The free electrons' damping isn't calculated, but taken as 0.1 eV. The transitions between bands are smeared by 0.1 eV, and their lifetimes, which would smooth peaks and dips, are left out.", "A reflectance is a flat surface's at normal incidence, and the colour is that of its mirror reflection in daylight. They and ε are means over polarisations. The film is free-standing and has that mean ε, and the sunlight is AM1.5G. The sphere is far smaller than the wavelength, and a value for a range is a mean over photon energy.", "The lowest plasmon is taken as the first energy at which ε₁ rises through zero with an ε₂ under 2, or under 5 if that zero is sharp. The strongest peak of energy loss can lie far higher. Over 8 eV ε₁ often grazes zero, so the plasmon can be many eV wide, and another zero could have counted. Its energy hasn't been tested against measurement.", "The remaining notes are on the crystal's structure and ground state.", "r²SCAN puts the magnetic metals Cr, Fe and Co too low in energy beside many of their compounds, so one that has been made can seem unstable, most of all where that element is among its competing phases."], "values": {"unscreened_plasma_energy_of_free_electrons_eV": 2.29, "least_unscreened_plasma_energy_over_polarisations_eV": 2.23, "polarisation_of_plasmon_and_onset": "none, as they are those of the mean ε", "lowest_plasmon_eV": 19.57, "interband_onset_eV": null, "reflectance_percent": {"450 nm": 55, "550 nm": 57, "633 nm": 59, "650 nm": 59}, "permittivity_at_633_nm": {"ε1": 4.9, "ε2": 31}, "interband_ε2": {"0.5 eV": 70, "0.75 eV": 53, "1 eV": 50, "1.25 eV": 38, "1.5 eV": 34, "2 eV": 31, "3 eV": 21, "5 eV": 12}, "colour_CIELAB": {"L*": 80, "a*": 1, "b*": 2, "C*": 2}, "sunlight_absorbed_by_an_opaque_piece_percent": 41, "daylight_through_a_10_nm_film_percent": 16, "width_of_hyperbolic_range_eV": 0.0, "absorption_of_a_small_sphere_in_water_um2_per_um3": {"400 to 700 nm": 10, "700 to 1350 nm": 3.6}, "mean_interband_ε2_from_800_to_2500_nm": 47}, "structure": {"cell": {"a": 6.22, "c": 5.061}, "sites": [["Nb", "8m", 0.1465, 0.3302, 0], ["Co", "2a", 0, 0, 0.25], ["Ge", "2c", 0.5, 0.5, 0.25]], "relaxed_in": "r²SCAN", "starting_structure": "a calculated one, made by putting other elements into a structure from the Materials Project or the Crystallography Open Database and relaxing it with the learned potential PET-OMat"}, "ground_state": {"method": "r²SCAN", "program": "dft", "energy_above_hull_meV_per_atom": 34, "magnetic_order": "none"}, "notes_on_the_results": {"notes": ["The free electrons' plasma energy is 2.29 eV (2.2 across c and 2.4 along c). The mean ε₁ first rises through zero at 0.44 eV, but with an ε₂ of 85 that is too damped to count as a plasmon. The lowest zero that is sharp, or has little loss, is the plasmon at 19.57 eV.", "The mean ε₂ of the transitions between bands is already over 1 at 0.3 eV, the lowest energy that is looked at, so no onset is given. A clear window, in which it stays under 1 just above the plasmon, is looked for only where the plasmon lies under 5 eV.", "The absorption of a small sphere of it in water has no strong, clear peak between 0.5 and 5 eV, but rises to 46 μm² per μm³ by 5 eV. The sphere's plasmon needs ε₁ near −3.5 and a small ε₂.", "From 2.18 eV to 2.99 eV, ε₁ is negative for one polarisation and positive for another, and that is the widest of several such stretches. But to count as hyperbolic it has to be larger in size than ε₂ in both, and no such range is 0.05 eV wide. Within that stretch it comes nearest at 2.67 eV, where ε is 3.9 + 23i across c and −4.1 + 24i along c."]}, "run_times": {"this_property": ["r²SCAN single point with independent-particle optics (12 atoms, 300 k-points, 150-point k-mesh for the optics, 193 bands, k·p interpolation between the k-points): 1.9 min on 4 vCPUs (AMD EPYC)."]}}